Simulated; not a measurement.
{"formula": "K2SnO2", "space_group": "P2_12_12_1", "property": "lattice thermal conductivity", "of": {"temperature_K": 600}, "method": {"name": "the phonons' Boltzmann equation with three-phonon, four-phonon and isotope scattering, and wave-like tunnelling between branches, on forces from r²SCAN", "program": "The DFT code, phono3py 4.13 and FourPhonon 1.3, with our own scripts for the force constants", "known_error": "In our tests near 300 K, some in PBEsol, crystals that were too anharmonic for this method or had imaginary modes came out at 0.3 to 4 times the measured value."}, "notes": ["The crystal is taken as perfectly ordered, and any mixing of its elements on one kind of site, as in a solid solution, would usually lower the conductivity, and greatly if their masses differ widely.", "An element's sites are numbered in the order in which the structure lists them.", "Wavevectors q are in the reciprocal axes of the conventional cell.", "The values leave out spin–orbit coupling.", "The remaining notes are on the crystal's structure and ground state.", "The gap in r²SCAN is typically 20 to 30% too narrow, by our tests."], "caution": "Some of these results are doubtful; see the notes after them.", "values": {"conductivity_W_per_m_K": null}, "structure": {"cell": {"a": 5.574, "b": 7.226, "c": 10.799}, "sites": [["K", "4a", -0.0007, 0.1367, 0.2372], ["K", "4a", 0.0068, 0.1129, 0.9176], ["Sn", "4a", 0.0092, 0.608, 0.94], ["O", "4a", 0.0132, 0.4091, 0.0694], ["O", "4a", 0.1308, 0.3159, 0.4487]], "relaxed_in": "r²SCAN", "starting_structure": "a calculated one from the Materials Cloud three-dimensional crystals database, as copied in the data set Massive Atomic Diversity"}, "ground_state": {"method": "r²SCAN", "program": "dft", "energy_above_hull_meV_per_atom": 0, "magnetic_order": "none"}, "notes_on_the_results": {"notes": ["The conductivity isn't settled, since in displacements as large as thermal motion's at 600 K the cubic forces are 33.0% of the harmonic ones, and we trust force constants of the lattice at rest only up to 30%. The fitted force constants give no imaginary phonon.", "Its phonons' widths are on average 10.0% of their frequencies, where we trust this perturbation theory only up to 8%. The solution itself came to 0.69 W/(m K), as a mean over directions. That and the figures below may be far off, and count as no values. In our tests, crystals that were too anharmonic mostly came out at 0.4 to 0.9 times their measured conductivities, but CuI at 4 times. The force constants were fitted to the forces in 70 randomly displaced supercells, with Born charges found by perturbation theory with r²SCAN.", "By direction, the solution came to 0.77 W/(m K) along a, 0.80 along b and 0.50 along c.", "The heat capacity is 1.84 MJ/(m³ K). In displacements as large as classical thermal motion's, the cubic forces are 33% of the harmonic ones. The strongest bonds set that figure, which says little of a loosely held atom. Over all the modes, most of which carry little heat, the phonons' widths are on average 10.0% of their frequencies. Four-phonon collisions make 20% of the scattering of those that carry the heat.", "Half of the heat is carried by phonons below 36 cm⁻¹, and nine tenths below 202, in a spectrum that reaches 623 and whose widest gap runs from 405 to 488. Half is carried by free paths of over 6.3 nm, in modes that hold 0.80% of the heat capacity. Half is carried by phonons that are faster than 1.9 km/s, and half by those that live longer than 2.9 ps. These medians follow whichever modes still carry the heat, so more scattering can raise them.", "By frequency, in steps of 50 cm⁻¹ from zero, the shares of the heat are 70, 14, 5, 2, 1, 1, 2 and 2%, with 4% above 400. By branch, counted from the lowest at each wavevector, the first 6 carry 26, 26, 16, 4, 4 and 2%, and the other 54 together 22%.", "These are the 8 modes with the largest shares of the heat on this mesh of 315 wavevectors, each with its number of equivalent wavevectors, its frequency, speed and lifetime, and their joint share: branch 1 at q = (1/9, 0, 0), ×2, 12 cm⁻¹, 1.9 km/s, 29 ps, 2.8%; branch 2 at q = (1/9, 0, 0), ×2, 16 cm⁻¹, 2.4 km/s, 18 ps, 2.8%; branch 1 at q = (0, 1/7, 1/5), ×4, 18 cm⁻¹, 2.3 km/s, 12 ps, 2.8%; branch 2 at q = (0, 1/7, 0), ×2, 16 cm⁻¹, 2.3 km/s, 17 ps, 2.6%; branch 2 at q = (0, 1/7, 1/5), ×4, 21 cm⁻¹, 2.0 km/s, 13 ps, 2.5%; branch 1 at q = (1/9, 1/7, 1/5), ×8, 23 cm⁻¹, 2.0 km/s, 6.8 ps, 2.4%; branch 3 at q = (1/9, 0, 0), ×2, 25 cm⁻¹, 3.7 km/s, 5.9 ps, 2.3%; branch 3 at q = (1/9, 1/7, 1/5), ×8, 39 cm⁻¹, 3.0 km/s, 2.5 ps, 1.9%. The modes nearest Γ also stand for the longer waves that the mesh misses, so their shares, and those of the lowest frequencies, depend on the mesh. The four-phonon rates are sampled at random, so the lifetime and share of a mode that is scattered mostly that way can be far off.", "It would be 18% higher without four-phonon scattering, the same with one isotope of each element, and the same by relaxation times. Tunnelling between modes gives 41% of it, or 0.28 W/(m K), which is left out of the shares of the heat above. Our own correction for the longest sound waves, which phono3py's mesh samples poorly, gives 9% of the conductivity. In grains of 100 nm, whose walls scatter every phonon, it is 0.64 W/(m K), or 93% as much. That includes 0.28 W/(m K) of tunnelling, which was calculated again with the walls' scattering added to the modes' widths. Of the heat in those grains, tunnelling aside, half is carried below 38 cm⁻¹ and nine tenths below 261, and the lowest three branches carry 64%. With tunnelling, the conductivity within such a grain is 0.71 W/(m K) along a, 0.76 along b and 0.47 along c. Tunnelling isn't calculated again for the mean values without four-phonon scattering and with one isotope of each element, but is held at 0.28 W/(m K).", "By the fitted force constants, the lowest optical mode at Γ is 41 cm⁻¹, moving the atoms mostly along a, with 64% of its kinetic energy on Sn, 20% on K (10% on K2 and 10% on K1) and 15% on O (11% on O2); and the lowest mode of the waves that double the cell, at q = (0, 0, 1/2), is 27 cm⁻¹, moving the atoms mostly along a, with 58% of its kinetic energy on Sn, 27% on K (15% on K2 and 13% on K1) and 14% on O. Under 40 cm⁻¹ the fit can be off by tens of cm⁻¹, and can hide a weak instability. A mode can be low because its atoms are heavy, so these shares needn't show which atom is held most loosely.", "At 600 K its phonons are strongly damped. Heat then also shifts their frequencies, which is left out, and can change the value by a third or more.", "A separate calculation of its harmonic spectrum, by frozen waves, found no imaginary mode at its own wavevectors."]}, "run_times": {"this_property": ["Drawing of randomly displaced supercells: 1 s on 4 vCPUs (AMD EPYC).", "r²SCAN single point, 56 runs: from 7 s (60 atoms, 4 k-points) to 29 s (100 atoms, 4 k-points) on 16 vCPUs, summing to 13 min.", "r²SCAN single point, 18 runs: from 30 s (60 atoms, 2 k-points) to 52 s (100 atoms, 1 k-point) on 4 vCPUs (AMD EPYC), summing to 13 min.", "r²SCAN DFPT permittivity and Born charges with their ground state (20 atoms, 36 k-points, further k-points of its own for the field's response): 23 s on 16 vCPUs (AMD EPYC).", "phono3py and FourPhonon, phonon Boltzmann transport with three-phonon scattering and randomly sampled four-phonon processes, after a fit of force constants to given forces (20 atoms, 315 three-phonon q-points): 4.9 min on 16 vCPUs (Intel Xeon).", "Together these used 5.8 vCPU-hours."]}}